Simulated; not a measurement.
{"formula": "Ti2WO6", "space_group": "P-31m", "property": "surface energy and work function", "of": {"face": "(0 0 0 1)", "termination": "half a plane of W, with 3 O at 1.12 Å beneath it as cut"}, "method": {"name": "r²SCAN on a slab", "program": "dft", "known_error": "In our r²SCAN tests on four faces of Fe and Ni, work functions were 0.25 to 1.0 eV too low, and Fe's mean surface energy matched measurement; other magnets' are untested."}, "notes": ["The slab was started in the crystal's magnetic order, and no other was tried at the face.", "The surface stress is rough: in our test on one face of a metal, it went from 0.8 to 1.9 N/m with the mesh and the thickness.", "The moments are sizes, for each element's outermost atoms, however deep those lie. Each is within a sphere whose radius is about 0.4 of its atom's shortest bond, so a change in that bond at the face changes the value by that alone.", "The cut leaves half of one plane on each side, and a face that ends in a whole plane can have very different values.", "The cut breaks 14.0 W–O (1.98 Å) bonds per nm², for the two new faces together.", "In r²SCAN+U (U = 1.4 eV on Ti and 3 eV on W) the crystal has a gap of 0.43 eV. Here it's relaxed and cut without the U, which our slabs keep only for closed shells, or for magnets with a clear gap. The slab's d or f electrons may still have settled in other orbitals than the crystal's, which isn't checked directly.", "The slab's atoms weren't shaken in DFT, so any distortion that orders the orbitals at the face may have been missed. In our tests with a U on six faces whose ions have a choice of orbitals, shaking lowered two surface energies, by 12 and 23%.", "The slab is bare and stoichiometric. A learned potential (PET-OMat) chose its cut and starting positions, from which r²SCAN relaxed it. A reconstruction may have been missed, and no other thickness was tried.", "The values leave out spin–orbit coupling.", "The remaining notes are on the crystal's structure and ground state.", "Without a U, r²SCAN can turn an insulating oxide or halide with moments into a metal.", "The magnetic orders were compared without spin–orbit coupling, which is strong on W, and can change which is lowest.", "r²SCAN can give a metal moments that are too large, or that the real one lacks, and can choose the wrong order."], "caution": "The crystal's structure or ground state is in some doubt; see the notes after the results.", "values": {"surface_energy_J_per_m2": 1.54, "work_function_eV": 4.75, "tensile_surface_stress_averaged_over_directions_N_per_m": -4.5, "outer_atoms_move_out_from_slab_middle_A": {"W": -0.57}, "moment_within_spheres_of_topmost_atoms_μB": {"W": 0.84, "Ti": 0.12}, "their_moment_within_spheres_in_the_crystal_μB": {"W": 0.54, "Ti": 0.37}}, "structure": {"cell": {"a": 4.975, "c": 4.392}, "sites": [["Ti", "2c", "1/3", "2/3", 0], ["W", "1b", 0, 0, 0.5], ["O", "6k", 0.3267, 0, 0.2444]], "relaxed_in": "r²SCAN", "starting_structure": "a calculated one from the Alexandria database", "slab": {"atoms": 54, "thickness_A": 13.2, "surface_cell": {"a": 4.97, "b": 8.62, "gamma": 90.0}}}, "ground_state": {"method": "r²SCAN", "program": "dft", "energy_above_hull_meV_per_atom": 102, "magnetic_order": "ferromagnetic"}, "notes_on_the_results": {"notes": ["The remaining notes are on the crystal's structure and ground state.", "The Ti and W ions lie on a symmetry axis and, by a rough count from the net moment, may have their d level partly filled, and no run started from a Jahn–Teller distortion that alternates from ion to ion. So r²SCAN could have missed a gap that needs such a distortion, or an order of the orbitals or charges."]}, "run_times": {"this_property": ["The learned potential PET-OMat, first guess at the structure, which DFT may not use (9 atoms): 8 s on 4 vCPUs (AMD EPYC).", "The learned potential PET-OMat, screening and relaxations of candidate slabs, 3 runs (at most 96 atoms): from 2.0 min (1 face) to 6.6 min (12 faces) on 16 vCPUs (AMD EPYC), summing to 11 min.", "r²SCAN relaxation in a fixed cell, 3 runs (spin-polarised, cell with vacuum): from 57 s (27 atoms, 72 k-points, 8 steps) to 3.2 min (54 atoms, 40 k-points, 10 steps) on 16 vCPUs (AMD EPYC), summing to 7.2 min.", "r²SCAN single point, 6 runs (spin-polarised): from 39 s (9 atoms, 2,178 k-points) to 1.9 min (54 atoms, 77 k-points, cell with vacuum) on 16 vCPUs (AMD EPYC), summing to 6.8 min.", "Together these used 6.6 vCPU-hours.", "These runs were for 3 cuts of its faces together."]}}